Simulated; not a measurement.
{"formula": "Cs2TlCl5", "space_group": "Pnma", "property": "phonon spectrum", "method": {"name": "harmonic phonons by finite displacements in r²SCAN+rVV10", "program": "Our DFT code for the forces and phonopy 4.13 for the interpolation, with our own scripts for the force constants and sums", "known_error": "In our tests of r²SCAN, 11 of 136 crystals with a measured structure had an imaginary mode, and in 7 crystals whose lowest mode was at 20i to 73i cm⁻¹, VASP's lay within 9 cm⁻¹ of it."}, "notes": ["The force constants are from frozen waves at 8 distinct wavevectors, on a superlattice that is at least 14 Å across.", "The LO–TO splitting is from Born charges and ε∞ found by perturbation theory in our DFT code with r²SCAN.", "The optical frequencies at Γ are without the shift of the longitudinal modes.", "The zone's boundary is listed only where a wave doubles the cell.", "The dispersion's lines are in the reciprocal axes of the conventional cell, and run from Γ up to the wave that doubles the primitive cell. A point with * is interpolated, which is least sure for the lowest branches, and can make a real mode imaginary. At ζ = 0 the longitudinal modes have their shift for that direction. Only the lowest and the highest modes are listed, and … stands for the rest.", "A negative frequency is an imaginary one.", "Wavevectors q are in the reciprocal axes of the conventional cell.", "The vibrations are calculated without spin–orbit coupling, which can shift them with such heavy atoms.", "The remaining notes are on the crystal's structure and ground state.", "The gap of a halide in r²SCAN+rVV10 is typically 25 to 35% too narrow, by our tests."], "caution": "Some of these results are doubtful; see the notes after them.", "structure": {"cell": {"a": 9.239, "b": 7.426, "c": 14.923}, "sites": [["Cs", "4c", 0.0319, 0.25, 0.2026], ["Cs", "4c", 0.3245, 0.25, 0.9211], ["Tl", "4c", 0.3107, 0.25, 0.5706], ["Cl", "4a", 0, 0, 0], ["Cl", "4c", 0.1978, 0.25, 0.4144], ["Cl", "4c", 0.4777, 0.25, 0.7033], ["Cl", "8d", 0.1537, 0.5096, 0.6246]], "relaxed_in": "r²SCAN+rVV10", "starting_structure": "a measured one from the Crystallography Open Database"}, "values": {"has_imaginary_modes": true, "most_imaginary_frequency_cm-1": -13, "most_imaginary_at": "Γ", "highest_frequency_cm-1": 279, "optical_frequencies_at_gamma_cm-1": [-13, 24, 25, 27, 40, 41, 42, 43, 45, 45, 47, 47, 48, 48, 48, 48, 49, 49, 52, 52, 53, 54, 55, 56, 57, 59, 59, 63, 64, 67, 68, 68, 70, 72, 72, 73, 74, 75, 76, 76, 76, 80, 83, 91, 93, 93, 94, 95, 98, 99, 101, 103, 103, 105, 107, 111, 114, 114, 115, 117, 119, 121, 126, 127, 127, 130, 132, 133, 134, 134, 135, 139, 144, 165, 166, 176, 182, 206, 212, 230, 230, 236, 236, 243, 246, 260, 261, 264, 266, 268, 269, 272, 276], "highest_longitudinal_frequency_at_gamma_cm-1": 279, "frequencies_at_zone_boundary_cm-1": {"q = (0, 0, 1/2)": [14, 14, 15, 15, 17, 17, 31, 31, 42, 42, 43, 43, 46, 46, 47, 47, 48, 48, 49, 49, 50, 50, 54, 54, 54, 54, 57, 57, 60, 60, 64, 64, 69, 69, 69, 69, 71, 71, 72, 72, 75, 75, 79, 79, 80, 80, 93, 93, 95, 95, 95, 95, 101, 101, 105, 105, 106, 106, 113, 113, 116, 116, 120, 120, 127, 127, 127, 127, 133, 133, 133, 133, 136, 136, 145, 145, 166, 166, 179, 179, 209, 209, 230, 230, 236, 236, 248, 248, 263, 263, 265, 265, 268, 268, 278, 278], "q = (0, 1/2, 1/2)": [23, 23, 31, 31, 35, 35, 35, 35, 36, 36, 38, 38, 46, 46, 47, 47, 47, 47, 48, 48, 53, 53, 53, 53, 56, 56, 58, 58, 60, 60, 63, 63, 69, 69, 69, 69, 70, 70, 77, 77, 85, 85, 90, 90, 91, 91, 91, 91, 94, 94, 101, 101, 105, 105, 106, 106, 110, 110, 113, 113, 116, 116, 116, 116, 120, 120, 121, 121, 133, 133, 134, 134, 138, 138, 141, 141, 172, 172, 173, 173, 220, 220, 224, 224, 249, 249, 253, 253, 259, 259, 259, 259, 270, 270, 272, 272], "q = (1/2, 0, 0)": [24, 24, 25, 25, 28, 28, 35, 35, 36, 36, 41, 41, 44, 44, 44, 44, 47, 47, 51, 51, 52, 52, 53, 53, 54, 54, 56, 56, 58, 58, 63, 63, 66, 66, 69, 69, 71, 71, 71, 71, 75, 75, 77, 77, 78, 78, 95, 95, 98, 98, 98, 98, 99, 99, 104, 104, 113, 113, 114, 114, 115, 115, 116, 116, 120, 120, 131, 131, 131, 131, 134, 134, 139, 139, 142, 142, 167, 167, 176, 176, 225, 225, 230, 230, 236, 236, 240, 240, 260, 260, 267, 267, 270, 270, 275, 275], "q = (1/2, 0, 1/2)": [24, 24, 25, 25, 27, 27, 35, 35, 36, 36, 43, 43, 44, 44, 46, 46, 46, 46, 50, 50, 51, 51, 53, 53, 54, 54, 54, 54, 59, 59, 62, 62, 64, 64, 70, 70, 70, 70, 72, 72, 77, 77, 77, 77, 78, 78, 94, 94, 98, 98, 98, 98, 99, 99, 105, 105, 111, 111, 115, 115, 117, 117, 117, 117, 120, 120, 128, 128, 134, 134, 134, 134, 138, 138, 142, 142, 167, 167, 175, 175, 227, 227, 230, 230, 236, 236, 238, 238, 260, 260, 267, 267, 270, 270, 275, 275], "q = (0, 1/2, 0)": [25, 25, 31, 31, 32, 32, 36, 36, 38, 38, 40, 40, 45, 45, 46, 46, 47, 47, 48, 48, 49, 49, 55, 55, 57, 57, 59, 59, 61, 61, 63, 63, 65, 65, 70, 70, 72, 72, 75, 75, 88, 88, 88, 88, 91, 91, 91, 91, 93, 93, 101, 101, 105, 105, 107, 107, 111, 111, 112, 112, 116, 116, 117, 117, 118, 118, 123, 123, 132, 132, 134, 134, 139, 139, 141, 141, 171, 171, 174, 174, 222, 222, 223, 223, 248, 248, 255, 255, 259, 259, 259, 259, 270, 270, 272, 272], "q = (1/2, 1/2, 1/2)": [33, 33, 33, 33, 36, 36, 36, 36, 39, 39, 39, 39, 42, 42, 42, 42, 48, 48, 48, 48, 53, 53, 53, 53, 58, 58, 58, 58, 63, 63, 63, 63, 69, 69, 69, 69, 75, 75, 75, 75, 83, 83, 83, 83, 91, 91, 91, 91, 95, 95, 95, 95, 105, 105, 105, 105, 111, 111, 111, 111, 118, 118, 118, 118, 123, 123, 123, 123, 133, 133, 133, 133, 138, 138, 138, 138, 180, 180, 180, 180, 219, 219, 219, 219, 248, 248, 248, 248, 262, 262, 262, 262, 270, 270, 270, 270], "q = (1/2, 1/2, 0)": [34, 34, 34, 34, 36, 36, 36, 36, 39, 39, 39, 39, 44, 44, 44, 44, 48, 48, 48, 48, 52, 52, 52, 52, 58, 58, 58, 58, 63, 63, 63, 63, 69, 69, 69, 69, 74, 74, 74, 74, 83, 83, 83, 83, 90, 90, 90, 90, 96, 96, 96, 96, 106, 106, 106, 106, 110, 110, 110, 110, 118, 118, 118, 118, 122, 122, 122, 122, 133, 133, 133, 133, 138, 138, 138, 138, 180, 180, 180, 180, 219, 219, 219, 219, 248, 248, 248, 248, 262, 262, 262, 262, 270, 270, 270, 270]}, "dispersion_cm-1": {"(ζ, 0, 0)": {"ζ = 0": [-13, 0, 0, 0, 24, 25, 27, 40, 41, 42, 43, 45, 45, 47, 48, 48, 48, 48, 48, "…", 267, 268, 269, 272, 278], "ζ = 1/4*": [5, 14, 14, 23, 26, 27, 32, 38, 38, 39, 40, 43, 43, 45, 45, 45, "…", 267, 267, 269, 269, 273, 277], "ζ = 1/2": [24, 24, 25, 25, 28, 28, 35, 35, 36, 36, 41, 41, 43, 43, 44, 44, 47, 47, 51, 51, 52, 52, 53, 53, 53, 53, 56, 56, 58, 58, "…", 240, 240, 260, 260, 267, 267, 270, 270, 275, 275]}, "(0, ζ, 0)": {"ζ = 0": [-13, 0, 0, 0, 24, 25, 27, 40, 41, 42, 43, 45, 45, 47, 47, 48, 48, 48, 48, "…", 266, 268, 269, 272, 276], "ζ = 1/4*": [4, 16, 18, 27, 27, 31, 33, 35, 41, 43, 43, 44, 44, 46, 46, 46, 47, 47, "…", 263, 269, 269, 271, 275], "ζ = 1/2": [25, 25, 31, 31, 32, 32, 36, 36, 38, 38, 40, 40, 45, 45, 46, 46, 47, 47, 49, 49, 49, 49, 55, 55, 57, 57, 59, 59, 61, 61, "…", 255, 255, 259, 259, 259, 259, 270, 270, 272, 272]}, "(0, 0, ζ)": {"ζ = 0": [-13, 0, 0, 0, 24, 26, 27, 40, 41, 42, 43, 45, 45, 47, 47, 48, 48, "…", 266, 268, 269, 276, 279], "ζ = 1/4*": [-8, 8, 9, 16, 21, 22, 24, 39, 41, 43, 44, 44, 44, 45, 47, 48, 48, "…", 266, 268, 269, 277, 279], "ζ = 1/2": [14, 14, 15, 15, 17, 17, 31, 31, 42, 42, 43, 43, 46, 46, 47, 47, 48, 48, 49, 49, 50, 50, 54, 54, 54, 54, 57, 57, 60, 60, "…", 248, 248, 263, 263, 265, 265, 269, 269, 278, 278]}}, "density_of_states": {"bin_width_cm-1": 20, "percent_of_modes": [1, 9, 20, 14, 10, 13, 11, 2, 4, 0, 2, 3, 5, 7], "percent_imaginary": 0.1}, "mean_frequency_cm-1": null, "zero_point_energy_meV_per_atom": null, "vibrational_entropy_J_per_K_mol_atoms": null, "isochoric_heat_capacity_J_per_K_mol_atoms": null}, "ground_state": {"method": "r²SCAN+rVV10", "program": "our DFT code", "energy_above_hull_meV_per_atom": 0, "magnetic_order": "none"}, "notes_on_the_results": {"notes": ["There are imaginary modes at 1 of the 8 wavevectors that were calculated. The lowest calculated mode is 13i cm⁻¹ at Γ. It has 47% of its kinetic energy on Cs, 36% on Cl and 17% on Tl. So the crystal would probably distort at 0 K, unless zero-point motion prevents it. Heat can make such a structure stable, which harmonic phonons can't show.", "The sums over the modes don't count as values, since they need every mode to be real. With every imaginary mode taken as a real one of the same size, the sums over the zone give a mean frequency of 111 cm⁻¹, a zero-point energy of 20.7 meV per atom, and at 298 K an entropy of 46.2 and a heat capacity of 24.1 J/(K·mol of atoms). The lowest gap in the spectrum runs from 145 to 165 cm⁻¹."]}, "run_times": {"this_property": ["Our DFT code, r²SCAN+rVV10 single point, 130 runs: from 16 s (32 atoms, 32 k-points) to 73 s (64 atoms, 16 k-points) on 16 vCPUs (AMD EPYC), summing to 92 min.", "Our DFT code, r²SCAN DFPT permittivity and Born charges with their ground state (32 atoms, 18 k-points, further k-points of its own for the field's response): 37 s on 16 vCPUs (AMD EPYC).", "phonopy, phonon spectrum and thermal properties from given force constants (32 atoms): 5 s on 4 vCPUs (AMD EPYC).", "phonopy, phonon density of states from given force constants (32 atoms): 2 s on 4 vCPUs (AMD EPYC).", "phonopy, phonon dispersion from given force constants (32 atoms): 2 s on 4 vCPUs (AMD EPYC).", "Together these used 25 vCPU-hours."]}}